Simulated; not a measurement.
{"what": "The passage of one Zr atom through monolayer 1H-MoS₂ with no defect.", "series": ["Metals through monolayer 1H-MoS₂ with no defect (the metal changes)", "Zr through openings in monolayer 1H-MoS₂ (the opening changes)", "Zr through sheets with no defect (the sheet changes)"], "method": "Plane-wave PAW DFT in our DFT code, with a smooth cutoff about 450 eV, Gaussian smearing of 0.01 eV, a dipole correction and a search for lower electronic states at each minimum and top. Structures, and every value that names no other method, are from r²SCAN+rVV10 on Γ alone, at its own lattice constant. The values of HSE06+rVV10, rev-vdW-DF2, RPBE are single points at those structures, and not their own minima or saddles. HSE06's rVV10 has our DFT code's own fitted damping. RPBE has no dispersion. Each value under energies includes the change that r²SCAN+rVV10 gave on a Γ-centred 3×3 k-mesh. The periodic cell is neutral, with one guest, and the sheet free-standing, with no substrate, metal film or field. Energies are static, with no zero-point or thermal terms, and with collinear spin and no spin–orbit coupling.", "search": "The learned potential PET-MAD-S 1.6 proposed the structures: it dropped the atom on up to ten spots of each face (or of one, where they're alike) and put it at 16 random places in the sheet, all within 2.4 Å of the cell's middle, and relaxed 11 ways through, of which 1 had its minima relaxed in DFT. The minima and tops given here were then relaxed in r²SCAN+rVV10, with every atom free and the cell fixed, the tops by a climbing elastic band. The atom was also dropped on any of the usual sites that those lacked in r²SCAN+rVV10 itself. The path is the lowest over all those hops, which may be joined through copies by symmetry. Hops that looked far lower than the highest weren't climbed. No path was tried on which the atom stays behind in place of one of the sheet's, so a lower route may exist. The landings and the path were chosen on the coarser k-mesh. In choosing the deepest minimum, one more within 0.15 eV of the lowest was also compared on the finer one.", "lab_check": "The barriers are unchecked, as we found no measured one for a metal's passage through a known opening. Against related measurements, mostly on supported sheets or bulk crystals, r²SCAN+rVV10 missed two of our marks. Taking a top under the free atom's energy plus 0.3 eV as passable, it gave 4 of 5 reported outcomes (3 of them inferred with DFT's help), but not the only one that was blocked, Au at bilayer silica. For K on graphene it gave a binding 46% (0.46 eV) stronger, and a height just over 7% lower, than those on graphite, against marks of 25% and 7%. It met our marks on 6 bond lengths in graphene's holes (1.2% off on average; 4 are EXAFS fits of N-doped carbon powders) and on adatoms' sites and magnetism (5 of 6 right, but not Co's site).", "known_errors": "The search can miss a lower path or minimum. A second one, with other random starts and twice the effort, moved 5 of 58 random cases' barriers by over 0.1 eV: one down by 0.4 eV (53%), and four up by 8 to 14%. Another learned potential led DFT to a barrier over 0.1 eV lower in 2 of 27 (by 4 to 5%), and to such a deeper minimum in 1 of 28 (by 7% of its binding). Cells about twice as large moved 10 barriers by 0.05 eV on average (1.5% of their mean, but 45% of the smallest), and their binding energies by up to 7%, though the cases that depend most on the k-mesh weren't among them. In 4 cases VASP, on the same structures, differed by up to 0.02 eV in the barrier (at most 8%) and up to 0.13 eV in the binding energy (29% of that one).", "definitions": "A minimum counts if the guest has pulled none of the sheet's atoms from its place, or else only where no other was found. A landing is the lowest such one that an atom dropped from that side relaxed into, which can lie within the sheet, or at which the proposed paths stopped at over 2.1 Å from the middle on that side, if the way from there has the same top. A barrier is the path's top over that landing, so it leaves out the energy to get away again afterwards. The binding energy is the free atom's and the empty sheet's, less that of the deepest minimum that counts, which needn't lie on the path. A height is over the sheet's middle plane, as that lies about the atom. The solid metal is hcp Zr.", "empty_sheet": {"cell": "Mo27S54", "unstrained_lattice_constant_A": 3.172, "faces_are_alike": true, "widest_straight_channel_radius_to_the_nuclei_A": 1.83, "cell_moment_muB": {"r²SCAN+rVV10": 0.0, "HSE06+rVV10": 0.0, "rev-vdW-DF2": 0.0, "RPBE": 0.0}, "highest_filled_and_lowest_empty_level_from_the_upper_vacuum_eV": {"r²SCAN+rVV10": [-6.17, -4.39], "HSE06+rVV10": [-6.45, -4.27]}}, "free_atom_moment_muB": {"r²SCAN+rVV10": 4.0, "HSE06+rVV10": 4.0, "rev-vdW-DF2": 2.0, "RPBE": 2.0}, "outcome": "A trap lies on the path, out of which the atom has to climb about 3.9 eV in r²SCAN+rVV10, more than the barrier from above.", "energies": {"barrier_from_above_eV": {"r²SCAN+rVV10": 2.63, "HSE06+rVV10": 1.94, "rev-vdW-DF2": 2.68, "RPBE": 2.9}, "binding_energy_eV": {"r²SCAN+rVV10": 2.96, "HSE06+rVV10": 3.13, "rev-vdW-DF2": 3.4, "RPBE": 2.52}, "top_over_the_free_atom_eV": {"r²SCAN+rVV10": -0.33, "HSE06+rVV10": -1.19, "rev-vdW-DF2": -0.72, "RPBE": 0.38}, "deepest_minimum_over_the_solid_metal_eV": {"r²SCAN+rVV10": 3.0}, "top_over_the_solid_metal_eV": {"r²SCAN+rVV10": 5.63}}, "agreement": {"barrier_from_above": "The 4 functionals span 0.96 eV (37% of r²SCAN+rVV10's value), and agree on the sign.", "binding_energy": "The 4 functionals span 0.88 eV (30% of r²SCAN+rVV10's value), and agree on the sign.", "top_over_the_free_atom": "The 4 functionals span 1.57 eV (476% of r²SCAN+rVV10's value), and differ in sign."}, "landing_from_above": {"height_A": 2.72, "nearest_neighbours_A": {"S": [2.3, 2.31, 2.31], "Mo": [3.28, 3.28, 3.28]}, "guest_hirshfeld_moment_muB": 0.0, "guest_bader_charge_e": 1.61, "largest_move_of_a_sheet_atom_A": 0.32, "cell_moment_muB": {"r²SCAN+rVV10": 0.0, "HSE06+rVV10": 0.0, "rev-vdW-DF2": 0.0, "RPBE": 0.0}, "highest_filled_and_lowest_empty_level_from_the_upper_vacuum_eV": {"r²SCAN+rVV10": [-4.49, -3.84], "HSE06+rVV10": [-4.71, -3.72]}}, "top_of_the_path": {"height_A": 0.71, "nearest_neighbours_A": {"S": [2.34, 2.44, 2.58, 2.58], "Mo": [2.54, 2.87, 2.87, 3.41, 3.41]}, "guest_hirshfeld_moment_muB": 0.0, "guest_bader_charge_e": 1.73, "sheet_bonds_opened": ["Mo–S from 2.40 to 4.85 Å", "Mo–S from 2.40 to 3.77 Å"], "sheet_bonds_made": ["Mo–S from 3.98 to 2.45 Å", "Mo–S from 3.98 to 2.52 Å"], "largest_move_of_a_sheet_atom_A": 1.65, "cell_moment_muB": {"r²SCAN+rVV10": 0.0, "HSE06+rVV10": 0.0, "rev-vdW-DF2": 0.0, "RPBE": 0.0}, "highest_filled_and_lowest_empty_level_from_the_upper_vacuum_eV": {"r²SCAN+rVV10": [-5.23, -4.64], "HSE06+rVV10": [-5.57, -4.49]}, "energy_of_bending_the_sheet_alone_eV": 8.49}, "lower_minimum_with_an_atom_of_the_sheet_out_of_its_place": {"under_the_deepest_that_counts_eV": 1.3, "height_A": 2.37, "from_the_axis_A": 2.27, "nearest_neighbours_A": {"S": [2.23, 2.64, 2.64], "Mo": [2.91, 2.91, 3.38]}, "sheet_bonds_opened": ["Mo–S from 2.40 to 4.74 Å", "Mo–S from 2.40 to 4.25 Å", "Mo–S from 2.40 to 4.74 Å"]}, "path": {"about": "From above to below, in r²SCAN+rVV10, without the finer mesh. Energies count from the landing from above, and the images' include the smearing's entropy.", "steps": [{"minimum_eV": 0.0, "height_A": 2.72, "nearest_neighbours_A": {"S": [2.3, 2.31, 2.31], "Mo": [3.28, 3.28, 3.28]}}, {"hop": "not climbed, as it looked far lower than the highest"}, {"minimum_eV": 0.12, "height_A": 3.09, "nearest_neighbours_A": {"S": [2.42, 2.42, 2.42], "Mo": [3.12]}}, {"hop": "climbed", "top_eV": 2.59, "images_height_A": [3.09, 2.64, 2.74, 2.31, 2.11, 1.45, 1.47, 0.71, -0.0], "images_eV": [0.12, 0.27, 0.53, -0.35, -0.9, 0.84, 1.42, 2.59, 2.02], "images_cell_moment_muB": [4.0, 2.0, 2.0, 0.0, 0.0, 0.0, 0.0, 0.0, 0.0], "its_dips_relaxed": [{"minimum_eV": -1.3, "height_A": 2.37, "nearest_neighbours_A": {"S": [2.23, 2.64, 2.64], "Mo": [2.91, 2.91, 3.38]}}]}, {"minimum_eV": 2.02, "height_A": -0.0, "nearest_neighbours_A": {"S": [2.4, 2.4, 2.77, 2.77, 2.77, 2.77], "Mo": [2.44, 2.86, 2.86, 3.28, 3.28]}}, {"hop": "a copy of another by symmetry", "top_eV": 2.59, "images_height_A": [0.0, -0.71, -1.47, -1.45, -2.11, -2.31, -2.74, -2.64, -3.09], "images_eV": [2.02, 2.59, 1.42, 0.84, -0.9, -0.35, 0.53, 0.27, 0.12], "images_cell_moment_muB": [0.0, 0.0, 0.0, 0.0, 0.0, 0.0, 2.0, 2.0, 4.0], "its_dips_relaxed": [{"minimum_eV": -1.3, "height_A": -2.37, "nearest_neighbours_A": {"S": [2.23, 2.64, 2.64], "Mo": [2.91, 2.91, 3.38]}}]}, {"minimum_eV": 0.12, "height_A": -3.09, "nearest_neighbours_A": {"S": [2.42, 2.42, 2.42], "Mo": [3.12]}}, {"hop": "not climbed, as it looked far lower than the highest"}, {"minimum_eV": 0.0, "height_A": -2.72, "nearest_neighbours_A": {"S": [2.3, 2.31, 2.31], "Mo": [3.28, 3.28, 3.28]}}]}, "structures": {"about": "Cartesian positions in Å, from r²SCAN+rVV10, of the guest and of 24 of the sheet's atoms about its way.", "cell": [[14.276, 8.242, 0.0], [-14.276, 8.242, 0.0], [0.0, 0.0, 17.0]], "empty": ["Mo 3.17 1.83 0.00", "S -3.17 3.66 1.56", "S -3.17 3.66 -1.56", "Mo 0.00 1.83 0.00", "S 1.59 0.92 1.56", "S 1.59 0.92 -1.56", "Mo -1.59 4.58 0.00", "S 0.00 3.66 1.56", "S 0.00 3.66 -1.56", "Mo 1.59 4.58 0.00", "Mo 0.00 -3.66 0.00", "Mo -1.59 -0.92 0.00", "S 0.00 -1.83 1.56", "S 0.00 -1.83 -1.56", "Mo 1.59 -0.92 0.00", "S 3.17 -1.83 1.56", "S 3.17 -1.83 -1.56", "S -3.17 -1.83 1.56", "S -3.17 -1.83 -1.56", "S -4.76 0.92 1.56", "S -4.76 0.92 -1.56", "Mo -3.17 1.83 0.00", "S -1.59 0.92 1.56", "S -1.59 0.92 -1.56"], "landing_from_above": ["Zr 0.00 0.00 2.82", "Mo 3.22 1.86 0.02", "S -3.21 3.71 1.56", "S -3.17 3.66 -1.56", "Mo 0.00 1.80 0.08", "S 1.78 1.03 1.77", "S 1.58 0.91 -1.46", "Mo -1.60 4.58 0.00", "S 0.00 3.69 1.57", "S 0.00 3.61 -1.51", "Mo 1.60 4.58 0.00", "Mo 0.00 -3.72 0.02", "Mo -1.56 -0.90 0.08", "S 0.00 -2.05 1.76", "S 0.00 -1.83 -1.46", "Mo 1.56 -0.90 0.08", "S 3.20 -1.84 1.57", "S 3.13 -1.80 -1.51", "S -3.20 -1.85 1.57", "S -3.13 -1.80 -1.51", "S -4.82 0.92 1.56", "S -4.76 0.91 -1.56", "Mo -3.22 1.86 0.02", "S -1.78 1.03 1.78", "S -1.58 0.91 -1.46"], "top_of_the_path": ["Zr -0.61 1.48 0.87", "Mo 3.58 1.58 -0.11", "S -3.23 3.71 1.66", "S -3.20 3.57 -1.43", "Mo 1.43 2.65 -0.11", "S 1.79 0.88 1.59", "S 1.71 0.81 -1.58", "Mo -1.65 4.62 0.05", "S 0.07 3.86 1.59", "S -0.03 3.82 -1.58", "Mo 1.57 5.05 -0.11", "Mo -0.03 -3.67 0.05", "Mo -1.73 -1.08 0.22", "S 0.01 -1.90 1.66", "S -0.09 -1.81 -1.43", "Mo 1.59 -0.99 0.05", "S 3.24 -1.86 1.56", "S 3.16 -1.86 -1.54", "S -3.37 -2.02 1.65", "S -3.22 -1.86 -1.48", "S -5.02 0.84 1.65", "S -4.80 0.89 -1.48", "Mo -3.39 1.79 0.22", "S -2.25 0.53 2.23", "S -1.70 0.85 -1.22"]}, "run_times": ["relaxation with r²SCAN+rVV10 in our DFT code (3 atoms): 6 s on 8 vCPUs (AMD EPYC).", "starting structures, relaxed by the learned potential PET-MAD-S 1.6 (81 atoms): 48 s on 4 vCPUs (AMD EPYC).", "r²SCAN+rVV10 relaxations in our DFT code, with searches for lower electronic states, 8 runs (81 to 82 atoms): 88 to 655 s each on 16 vCPUs (AMD EPYC, Intel Xeon).", "a search for resting places and paths, by the learned potential PET-MAD-S 1.6 (82 atoms): 1,787 s on 8 vCPUs (AMD EPYC).", "r²SCAN+rVV10 climbing elastic band in our DFT code, with a search for lower electronic states at its top (82 atoms): 2,505 s on 16 vCPUs (AMD EPYC).", "single points in our DFT code, with searches for lower electronic states, by r²SCAN+rVV10, rev-vdW-DF2, RPBE, 5 runs (1 to 82 atoms): 116 to 1,099 s each on 16 vCPUs (AMD EPYC, Intel Xeon).", "HSE06+rVV10 single point in our DFT code, started from r²SCAN+rVV10's, with searches for lower electronic states, 4 runs (1 to 82 atoms): 15 to 87 s each on one H200.", "single points in our DFT code, with searches for lower electronic states, by r²SCAN+rVV10 (81 atoms): 235 s on 16 vCPUs (AMD EPYC).", "r²SCAN+rVV10 single points of the free atom in our DFT code, from 2 starts of its spin, with searches for lower electronic states (1 atoms): 251 s on 8 vCPUs (Intel Xeon).", "rev-vdW-DF2 single points of the free atom in our DFT code, from 2 starts of its spin, with searches for lower electronic states (1 atoms): 97 s on 8 vCPUs (AMD EPYC).", "RPBE single points of the free atom in our DFT code, from 2 starts of its spin, with searches for lower electronic states (1 atoms): 145 s on 8 vCPUs (Intel Xeon).", "HSE06+rVV10 single points of the free atom in our DFT code, from 2 starts of its spin, with searches for lower electronic states (1 atoms): 185 s on 8 vCPUs (AMD EPYC).", "r²SCAN+rVV10 relaxation of the solid metal in our DFT code (2 atoms): 18 s on 8 vCPUs (Intel Xeon)."]}